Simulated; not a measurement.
{"film": "amorphous Ga₂O₃", "defect": "an oxygen vacancy", "series": "Oxygen vacancies in amorphous Ga₂O₃, from site to site", "method": "Plane-wave PAW DFT in our DFT code, at the one k-point (¼, ¼, ¼) and at the film's own fixed lattice. r²SCAN found the structures, with the middle of a smooth cutoff at 330 eV in the searches and then at 540 eV. HSE06, DD-PBE0 and HISS are single points at those structures, at 510 eV. DD-PBE0 has 1/ε∞ = 0.307 of exact exchange, by the film's calculated ε∞, and HISS is a double range-separated hybrid. An even number of electrons was relaxed without spin, and then tested for a lower magnetic state in r²SCAN, but in the hybrids only at saddles with a narrow gap. \"HSE06, relaxed\" is no single point, but has each structure converged again in HSE06. At each charge DFT relaxed starting structures about the site, and for a full shell that stayed there a learned potential proposed more. The lowest form at the site was taken, which needn't be the lowest in the cell. Where hops were searched, it then settled, step by step, into any lower minimum that it reaches with its electrons kept, either over less than 0.2 eV or, if that minimum is no hop away, by a way no higher than its lowest hop. Values are for the settled form unless they say otherwise. A vacancy lies at that O site of the perfect film which is left over when all O are matched to those by the least movement, so it can move while trapped electrons stay on some of the same metals. An ionised one often settles at another site, and its main level then includes that move. Annealing, which wasn't done, would let an ionised one find lower sites and the glass close up further about it, and so raise its levels. A formation energy has the Fermi level at the conduction edge, counts O from ½O₂ and H from ½H₂ at rest, and has Kumagai and Oba's correction for a charge's images. A level (q/q′) is the Fermi level at which those charges tie. Levels are counted from the same method's conduction edge in the perfect cell, with its atoms at rest, so a negative one is in the gap and a positive one in the band. That edge is at Γ, from a 2×2×2 mesh. Electrons that spread over more than a quarter of the atoms are the band's, and give no value. Atoms' shares and charges, lengths and harmonic wavenumbers are r²SCAN's. A free energy adds the ideal gas and three modes for each atom that comes or goes, and no other change in the film's vibrations or edges. To see whether the glass itself had relaxed, each full shell's form was undone, with any missing O put back in the best of up to 25 holes. A form one hop away wasn't, and may include such a gain. It's the end of one of the lowest few hops, and others may end lower. In, Ga and Zn count as bonded to O within 2.65, 2.35 and 2.5 Å, and to H within 2.45, 2.2 and 2.25. A bond to O is broken or made if it passes that by 0.15 Å on both sides. Coordinates are in Å from the O, the vacant site, the H or the middle of two H.", "film's_making": "The film is modelled by 8 cubic, periodic and stoichiometric cells of 180 atoms, with no surface and no hydrogen of their own. A learned potential cooled each from a melt, at 10 K/ps from 1,900 to 700 K, at no pressure. r²SCAN relaxed the cells to zero pressure, though a cube keeps a shear stress of about 1 GPa, and aged them: it put a vacancy (neutral, and +2) or a proton at each O, or a hydride beside each metal atom, relaxed, undid that and relaxed again, and kept any form that was over 0.04 eV lower with no O–O or metal–metal bond. A wider search can still find lower ones. A sputtered or ALD film isn't made so, and its structure may differ.", "known_errors": "At 34 sites r²SCAN's search was repeated with twice the effort and another seed. Of their 60 forms, 49 kept their energy within 0.05 eV. Seven came out lower, by up to 0.4 eV (about 30% of r²SCAN's gap), and four higher, by up to 0.75. Forms in five compositions were relaxed again in cells eight times as large, in r²SCAN at the lower cutoff and with no new search. Some bare vacancies then gave their electrons to the band, and fell by 0.4 to 1.5 eV (30% of r²SCAN's gap or more), so the small cell can hold forms that a film wouldn't. They were all three neutral ones whose filled level lay within 0.3 eV of the conduction edge, three of 13 from there to 0.7, and seven of nine at +1 within 0.6, but none of 13 deeper forms. With electrons kept at the defect, 39 levels moved by 0.05 eV (root mean square; 4% of that gap), and 81 formation energies by 0.06, but 20 others, in which more than five atoms move over 0.5 Å, by 0.18 (15%). At the same structures, 16 r²SCAN levels differed in VASP by 0.04 eV, and 40 formation energies by 0.07 (root mean squares; 3 and 5% of the gap). From each method's conduction edge, 29 levels lay on average 0.57 eV higher in r²SCAN than in the RPA with G₀W₀'s edge, and 0.40 higher in HSE06 (19 and 14% of G₀W₀'s gap). DD-PBE0's and HISS's differed from the RPA's by 2 and 5% of it (root mean squares), though their gaps are 17% wider. Where the ionised vacancy barely stays at its site, how far it settles depends on the search. ", "lab_check": "We found no measured thermodynamic level or formation energy of this defect in an amorphous film, so those and their trends with composition are unchecked. In crystalline ZnO, each method makes the vacancy deep, with no stable +1 charge, as is observed. Its filled level's depth there was 32% (1.0 eV) less than its absorption peak's energy in HSE06, which misses our bar of 0.8 eV, and 9 to 11% less in DD-PBE0 and HISS. With no bar set, 53 neutral vacancies' filled levels in amorphous InGaZnO₄ were compared with the mean optical depths of states in two sorts of transistor, which were put down to vacancies only by comparison with DFT. On average HSE06's were 17 and 31% too shallow, DD-PBE0's 36 and 13% too deep, and HISS's within 15%. HSE06's gap of amorphous InGaZnO₄ is 21% under measured ones, and DD-PBE0's and HISS's are 8 to 9% over.", "cell": {"atoms": "Ga72 O108", "side_Å": 12.91, "film's_density_g/cm³": 5.26}, "site": "cell 6, site 126 (Ga3), an O that was chosen at random, apart from its cell's others", "that_O_in_the_perfect_film": {"its_metals_(and_how_many_O_each_has)": "Ga at 1.79 Å (4 O), Ga at 1.86 Å (5 O), Ga at 1.98 Å (5 O)", "Bader_charge_e": -1.33, "electron's_potential_energy_over_the_mean_at_O_eV": 0.13, "atoms_within_3.5_Å_xyz": "O 0.00 0.00 0.00; Ga -0.09 -0.44 1.73; Ga 1.12 1.30 -0.72; Ga -0.33 -1.29 -1.46; O 1.03 -0.26 -2.19; O -2.19 -1.18 -1.06; O -1.96 -0.36 1.97; O 0.56 2.71 0.61; Ga -2.92 -0.23 0.39; O 0.54 -2.12 2.00; O 0.66 0.90 2.76; O 0.58 -2.80 -0.84; O -2.86 1.48 -0.31; O 3.02 1.11 -0.56; O 0.73 2.35 -2.15"}, "cell's_gap_eV": {"r²SCAN": 2.29, "HSE06": 3.44, "DD-PBE0": 4.73, "HISS": 4.48, "HSE06, relaxed": 3.45}, "calculated_static_permittivity_in_the_correction": 11.1, "charges": [{"charge": "+2", "starting_structures": "28, of which 4 went to another place or bonding", "film's_change": {"furthest_move": "O by 0.85 Å", "move_over_0.5_Å": "2 O and 1 Ga", "bonds_broken": "2 Ga–O", "bonds_made": "1 Ga–O"}, "atoms_within_3.5_Å_xyz": "O 0.59 -0.08 -1.72; Ga 1.19 1.43 -0.69; Ga -0.50 -1.54 -1.55; Ga -0.48 -0.93 2.33; O 0.40 2.53 0.60; O -2.23 -1.20 -0.99; O -2.06 -0.21 1.84; O 0.49 0.64 2.74; O 0.75 -2.20 1.85; O 0.50 -2.93 -0.90; Ga -3.12 -0.19 0.35; O 3.00 1.09 -0.48; O -2.91 1.50 -0.33; O 0.87 2.35 -2.22; Ga -0.10 2.42 2.41", "formation_energy_eV": {"r²SCAN": 5.92, "HSE06": 6.21, "DD-PBE0": 7.34, "HISS": 7.25, "HSE06, relaxed": 6.35}, "of_which_the_images'_correction_in_r²SCAN_eV": 0.48, "a_lower_form_one_hop_away": {"hop": "the vacancy moves", "barrier_in_r²SCAN_eV": 0.31, "formation_energy_eV": {"r²SCAN": 4.46, "HSE06": 4.74, "DD-PBE0": 5.83, "HISS": 5.69, "HSE06, relaxed": 4.78}}}, {"charge": "+1", "starting_structures": "3, of which 1 gave electrons to the conduction band", "trapped_electrons": {"of_the_highest_filled_level": "Ga with 3 O has 33% (and gains 0.53 e), Ga with 4 O has 11% (and gains 0.18 e)", "closest_of_those_metals": "Ga–Ga at 3.00 Å, against 3.24 in the perfect film"}, "film's_change": {"furthest_move": "O by 0.49 Å"}, "trapped_electrons'_Kohn–Sham_level_eV": {"r²SCAN": -1.88, "HSE06": -2.58, "DD-PBE0": -3.75, "HISS": -3.29, "HSE06, relaxed": -2.56}, "formation_energy_eV": {"r²SCAN": 4.95, "HSE06": 5.14, "DD-PBE0": 5.8, "HISS": 5.98, "HSE06, relaxed": 5.21}, "of_which_the_images'_correction_in_r²SCAN_eV": 0.15}, {"charge": "0", "starting_structures": "29", "trapped_electrons": {"of_the_highest_filled_level": "Ga with 3 O has 25% (and gains 0.75 e), Ga with 4 O has 16% (and gains 0.46 e)", "closest_of_those_metals": "Ga–Ga at 2.54 Å, against 3.24 in the perfect film"}, "film's_change": {"furthest_move": "Ga by 0.48 Å"}, "atoms_within_3.5_Å_xyz": "Ga 0.16 -0.26 1.36; Ga 1.05 1.16 -0.54; O 0.81 -0.30 -2.00; Ga -0.45 -1.56 -1.67; O -1.79 -0.29 1.83; O -2.17 -1.18 -1.09; O 0.55 -2.03 1.91; O 0.53 2.78 0.65; Ga -2.93 -0.22 0.38; O 0.70 0.94 2.74; O 0.57 -2.86 -0.87; O 0.80 2.20 -2.09; O -2.82 1.48 -0.34; O 3.02 1.11 -0.53", "trapped_electrons'_Kohn–Sham_level_eV": {"r²SCAN": -1.72, "HSE06": -2.47, "DD-PBE0": -3.62, "HISS": -3.14, "HSE06, relaxed": -2.53}, "formation_energy_eV": {"r²SCAN": 3.66, "HSE06": 3.52, "DD-PBE0": 3.65, "HISS": 3.96, "HSE06, relaxed": 3.54}, "a_lower_form_one_hop_away": {"hop": "the vacancy moves", "barrier_in_r²SCAN_eV": 2.23, "formation_energy_eV": {"r²SCAN": 3.55, "HSE06": 3.34, "DD-PBE0": 3.44, "HISS": 3.69, "HSE06, relaxed": 3.33}}}], "level_(+2/0)_from_the_conduction_edge_eV": {"r²SCAN": -1.13, "HSE06": -1.35, "DD-PBE0": -1.85, "HISS": -1.65, "HSE06, relaxed": -1.4}, "that_level_with_the_lower_forms_one_hop_away_eV": {"r²SCAN": -0.45, "HSE06": -0.7, "DD-PBE0": -1.19, "HISS": -1.0, "HSE06, relaxed": -0.72}, "stable_charge_at_the_conduction_edge,_before_any_hop": {"r²SCAN": "0", "HSE06": "0", "DD-PBE0": "0", "HISS": "0", "HSE06, relaxed": "0"}, "those_methods_agree_on_it": true, "levels_with_every_charge_at_the_chosen_site_eV": {"(+2/+1)": {"r²SCAN": -0.97, "HSE06": -1.07, "DD-PBE0": -1.54, "HISS": -1.28, "HSE06, relaxed": -1.14}, "(+1/0)": {"r²SCAN": -1.29, "HSE06": -1.62, "DD-PBE0": -2.15, "HISS": -2.02, "HSE06, relaxed": -1.67}}, "correlation_energy_U_there,_the_second_electron's_level_less_the_first's_eV": {"r²SCAN": -0.32, "HSE06": -0.54, "DD-PBE0": -0.61, "HISS": -0.75, "HSE06, relaxed": -0.53}, "note_on_the_runs": "A run of rough relaxations has up to four, with the time of all and the steps of the longest.", "run_times": ["rough r²SCAN relaxations of a search, in our DFT code, 22 runs (179 to 180 atoms): 62 to 515 s each on 8 vCPUs (AMD EPYC, Intel Xeon).", "relaxations with a learned potential, and not DFT, 2 runs (179 atoms): 7 to 9 s each on one shared H100.", "r²SCAN relaxation and single point, in our DFT code, 4 runs (179 to 180 atoms): 245 to 629 s each on 8 vCPUs (AMD EPYC, Intel Xeon).", "single points in HSE06, DD-PBE0, HISS, with the search for lower states, in our DFT code, 4 runs (179 to 180 atoms): 40 to 101 s each on one H200.", "HSE06 relaxation and single point, in our DFT code, 4 runs (179 to 180 atoms): 19 to 50 s each on one H200.", "the molecule O₂ in each method, in our DFT code (2 atoms): 46 s on one H200.", "r²SCAN force constants by finite differences, in our DFT code (180 atoms): 267 s on 8 vCPUs (AMD EPYC).", "single points in r²SCAN, HSE06, DD-PBE0, HISS, with the search for lower states, in our DFT code (180 atoms): 147 s on one H200.", "single points in HSE06, with the search for lower states, in our DFT code (180 atoms): 38 s on one H200."]}